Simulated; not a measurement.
{"formula": "V2Fe3Pt4", "space_group": "C2/m", "property": "orbital make-up of the electronic states", "method": {"name": "r²SCAN, with Löwdin's projections of the states", "program": "our DFT code", "known_error": "In our tests on 61 crystals, our DFT code and VASP agreed within 0.05 eV on a centre and 1 point on a share nine times in ten, but another choice of orbitals often changes a share by 10 to 60% of itself, and typically moves a centre by 0.1 eV, or by 0.3 for an early metal's d and 0.7 for a metal's p."}, "notes": ["Our DFT code projects the states on free atoms' orbitals, made orthogonal by Löwdin's method, and our own script averages over energy, so counts and shares are approximate.", "A shell's centre is the mean energy of the middle 80% of its filled states, over all its element's atoms, and its marks are the means around their 10% and 90% points. Its count includes its share of the bonds, so a formally empty shell has one too.", "Energies are from the Fermi level, and states are counted down to −12 eV, or −17 for V 3d. A shell may have gaps between its marks, so its centre is a mean and needn't be a level. Weight in a distant band can pull a mark far out, and the centre too.", "Densities of states are of both spins, and are converged to about 5%, except beside narrow peaks and in dips. Those at the Fermi level are averaged over about 0.1 eV, so beside a steep edge they take in its tail.", "The rest of the states lies in shells that aren't named, such as most elements' outer s, or in no orbital, as between the atoms. Most metals' empty p shells aren't projected on, so their neighbours' counts and shares take in part of that weight.", "These states are calculated without spin–orbit coupling, which would split Pt 5d.", "The remaining notes are on the crystal's structure and ground state.", "r²SCAN puts the magnetic metals Cr, Fe and Co too low in energy beside many of their compounds, so one that has been made can seem unstable, most of all where that element is among its competing phases.", "r²SCAN can give a metal moments that are too large, or that the real one lacks, and can choose the wrong order."], "values": {"filled_shells": {"V 3d": {"electrons_per_atom": 3.9, "centre_eV": -2.05, "lower_mark_eV": -5.3, "upper_mark_eV": -0.3}, "Fe 3d": {"electrons_per_atom": 6.6, "centre_eV": -3.3, "lower_mark_eV": -5.5, "upper_mark_eV": -1.0}, "Pt 5d": {"electrons_per_atom": 9.0, "centre_eV": -4.03, "lower_mark_eV": -6.0, "upper_mark_eV": -1.7}}, "states_at_the_fermi_level_per_eV_per_atom": 0.51, "mean_states_per_eV_per_atom_in_ranges_from_the_fermi_level": {"−1.5 to 0 eV": 0.85, "−0.3 to 0 eV": 0.67, "0 to 0.3 eV": 0.49, "0 to 1.5 eV": 0.88}, "shares_at_the_fermi_level_percent": {"V 3d": 34, "Fe 3d": 28, "Pt 5d": 19, "the rest": 20}, "states_at_the_fermi_level_per_eV_per_atom_of_its_element": {"V 3d": 0.78, "Fe 3d": 0.42, "Pt 5d": 0.22}}, "structure": {"cell": {"a": 8.556, "b": 3.871, "c": 8.013, "beta": 108.99}, "sites": [["V", "4i", 0.3229, 0, 0.7678], ["Fe", "2a", 0, 0, 0], ["Fe", "4i", 0.3392, 0, 0.4468], ["Pt", "4i", 0.0119, 0, 0.3335], ["Pt", "4i", 0.3357, 0, 0.1109]], "relaxed_in": "r²SCAN", "starting_structure": "a calculated one from the Alexandria database"}, "ground_state": {"method": "r²SCAN", "program": "our DFT code", "energy_above_hull_meV_per_atom": 41, "magnetic_order": "ferrimagnetic"}, "notes_on_the_results": {"notes": ["Within 1.5 eV of the Fermi level the density of states, per eV and atom and averaged over about 0.1 eV, is highest (1.58) at the upper end of that range. Within 1.5 eV of the Fermi level it is lowest (0.49) at +0.10 eV."]}, "run_times": {"this_property": ["Our DFT code, r²SCAN single point with density of states (9 atoms, 10×10×10 k-mesh, 19×19×19 k-mesh for the density of states, spin-polarised): 4.5 min on 16 vCPUs (AMD EPYC)."]}}